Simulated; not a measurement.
{"formula": "BaZn2SnSi", "space_group": "I4mm", "property": "Bader charges", "method": {"name": "r²SCAN, with Bader's analysis of the density", "program": "our DFT code", "known_error": "In our tests on over 100 crystals, our DFT code's and VASP's mean charges of an element differed by 0.01 e in the median, and by about 0.3 e at most, in perchlorates, where our DFT code's match a calculation with all the electrons."}, "notes": ["A Bader charge is not an oxidation state: in a salt it's usually smaller, and in an alloy it also counts how the atoms share the space.", "Our own script averages the atoms' charges, and gives any maximum of the density on a bond between two like atoms of a non-metal or metalloid to those atoms.", "Electrons between the atoms, as in an electride, count as an atom's unless the density has a maximum there.", "The values leave out spin–orbit coupling."], "structure": {"cell": {"a": 4.642, "c": 10.723}, "sites": [["Ba", "2a", 0, 0, 0], ["Zn", "4b", 0, 0.5, 0.2384], ["Sn", "2a", 0, 0, 0.3761], ["Si", "2a", 0, 0, 0.6268]], "relaxed_in": "r²SCAN", "starting_structure": "a calculated one from the Open Quantum Materials Database"}, "values": {"mean_charges_e": {"Ba": 1.24, "Zn": 0.02, "Sn": -0.58, "Si": -0.71}, "mean_basin_volumes_Å3": {"Ba": 26.2, "Zn": 18.0, "Sn": 29.0, "Si": 24.3}}, "ground_state": {"method": "r²SCAN", "program": "our DFT code", "energy_above_hull_meV_per_atom": 36, "magnetic_order": "none"}, "run_times": {"this_property": ["Our DFT code, r²SCAN single point with Bader charges (5 atoms, 864 k-points): 18 s on 4 vCPUs (AMD EPYC)."]}}